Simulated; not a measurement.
{"film": "Ir", "face": "Ir(111)", "precursor": "Ir(EtCp)(cod)", "co_reactants": ["chd"], "abbreviations": {"EtCpH": "1-ethylcyclopentadiene, C7H10", "EtCp": "ethylcyclopentadienyl, C7H9", "cod": "1,5-cyclooctadiene, C8H12", "chd": "1,3-cyclohexadiene, C6H8", "C6H6": "benzene, C6H6"}, "about": "A calculated cycle of thermal atomic layer deposition (ALD), in growth on one face of the film itself, so it says nothing of nucleation on another material. Its values are calculated, and use a measurement only where they say so. The precursor and the process may never have been tried, and volatility wasn't calculated. * marks an adsorbed species, (g) a gas and (s) a solid. Formulas show which atoms are joined, and no multiple bonds.", "caveat": "In rev-vdW-DF2's tests of this slab with Cl, CO and an adatom, a finer k-mesh than the energies' moved an energy of adsorption by up to 0.02 eV (1.0%), a wider cell (where the site was the same) by 0.05 eV (2.3%), and more held layers by 0.06 eV (2.9%), where the percentages are of those energies' mean size.", "series": ["Thermal ALD on Ir(111) with chd, in which the metal's precursor changes", "Thermal ALD on Ir(111) from Ir(EtCp)(cod), in which the co-reactant changes", "Thermal ALD from Ir(EtCp)(cod) and chd, in which the film or its face changes"], "conditions": "Ir(EtCp)(cod) at 10 Pa for 2 s, then chd at 100 Pa for 10 s, each followed by 5 s in vacuum.", "method": {"slab": "The slab was cut from the crystal at rev-vdW-DF2's lattice (a = 3.859 Å), and is 11.1 Å thick, with its lowest 67% of atoms held.", "dft": "Plane-wave PAW DFT in our DFT code. Each adsorbed fragment and each step was calculated alone on a slab about 11 to 14 Å wide. Learned potentials proposed poses and paths, and rev-vdW-DF2 gave the structures and the adsorbates' harmonic vibrations. r²SCAN+rVV10, optB88-vdW and RPBE are single points on those. optB88-vdW is close kin to rev-vdW-DF2, so their agreement shows little. RPBE has no dispersion, and can leave a molecule unbound on those structures, which acts as a false barrier to its landing, so its kinetics means little for bulky precursors.", "network": "The steps were listed by rule: the loss of each ligand, the scissions of small fragments, chosen transfers of H and of ligands, and the ways to volatile products. A step outside that list may be faster. A metal complex or silane that any of our cycles doses is taken only in the pose in which it lands, even where a step makes it on the face. Some have a form that is lower by 0.2 to about 2 eV, so such a step can be far too slow. A larger ligand breaks down only by the one or two routes that a rough search with the learned potential PET-MAD found easiest, and takes H in one order. That choice matters: for one Ru precursor, adding other cycles' carbon fragments cut the growth 7 to 600 times, and the precursor's own deposition thousands of times.", "rates": "Harmonic transition-state theory, on the adsorbates' own modes less a saddle's lowest, with those under 50 cm⁻¹ raised to that, and ideal gases with their full entropy. There's no tunnelling, and equivalent paths count once. Diffusion and a molecule's landing in its adsorbed state are assumed to have no barrier. An atom joins or leaves a solid, with no barrier, as a bare adatom. On a flat face a lone one usually lies well above the solid, so the last ligand may leave more easily at a real step or island. A metal atom can also do so with one of the face's O, as at a kink, and in a further run with one halogen. Either can give etching, which may or may not be real. Where DFT's layers of a compound film's own elements, or of Al or Zn, gather into islands, atoms also pass straight between those and the solids, which can speed etching as well as growth, though a step's values are a lone adatom's. Other atoms first have to leave theirs.", "simulation": "Our own mean-field rate equations, with 15 sites a nm² and nothing fitted to measurements, ran from the clean face for up to 100 cycles. Residues can go on building up for thousands, so even a growth that isn't marked as still changing may later fall, or stop. By-products never return, one with a metal, Si or B but no C or H leaves no faster than its vapour pressure in that functional allows (where it isn't also a reactant, and the calculated solids and 100 Pa of O2 can make it up; RPBE's is often many powers of ten above the others', and can give false etching), and the face keeps its structure. In a cycle, residues stay on top and block the face, and a solid that their chemical potentials favour is only noted. The precursor was also run by itself, on the steps that all its cycles on this face share, and once more with its metal's carbides, nitrides, oxides and phosphides free to grow and one atomic layer of the film within reach. Any carbon of its own can also become graphite, with no barrier, in a third such run, and in no other. In those three its own O, and its N except on a nitride, are crowded as its other fragments are. No other solid has a surface of its own, so the model can miss the growth of an oxide that ends a real window. The cycles ended sooner only where they repeated exactly, or were very slow to integrate. Any others are marked as still changing if their deposit varied by over 5% plus 0.005 atoms a nm² in the last 30, unless they swing. A swing's mean can depend on the time steps. Bare foreign adatoms that are under 1e-20 a site name no solid, unless the face also holds islands of them, or bare carbon chains.", "crowding": "A fragment's binding weakens as in DFT's layers of it, or of one with the same two or more atoms other than H, and steeply beyond the densest, which a small cell can make too sharp for a large ligand. Any other, and NH3, is raised by the layer's spreading pressure times its van der Waals footprint, and if it's volatile by at most its binding. Any attraction in DFT's layers is left out, unless single atoms gather into islands. A gas with a calculated vapour pressure counts as volatile above 1e-4 Pa, a sharp switch that can itself start or stop the growth. Only this cycle's own layers lend their curves, so another cycle on this face may crowd the same fragment differently. A molecule that may lie on top of the layer takes almost no room, so one that evaporates slowly can pile up past a layer. A metal complex's saddle is raised as its reactants are, and any other by the mean of its two sides. There are no hydrogen bonds between unlike species, so NH3 and H2O are hindered too much. In 5678 of our rev-vdW-DF2 calculations of a fragment or a saddle in a layer of another, made after this rule was chosen, the mean rise was 0.52 eV, and 0.80 eV by this rule, whose mean error was 0.50 eV (77% of the rises' mean size). 40% of those layers were of O, CO, Cl or F, and 75% on pure metals. A full layer can jam, since a step's products need their whole size in it, which can give a false lack of growth. Growth can be very sensitive to those sizes: making one residue 7% smaller cut one cycle's a hundredfold, and giving fragments that differ only in H their own sizes, in place of one, moved some onsets by over 200 K, in several functionals alike. The model also assumes that H crowds only H, that bare metal atoms crowd only each other, that a co-reactant's own O, N, halogen, Si, B, Al or Zn species crowd only each other (but for O beside a halide or oxide precursor), and that all the rest crowd each other. In DFT's layers those groups do crowd each other. The assumption stands in for a real layer's defects and for reactions on top of it, so the groups' amounts can add up to more than a real face holds. One further run has a single group. Where a layer was calculated in two cells, and its lone fragment binds more strongly in the wider one than in the narrower, that gain is left out, as is any smaller repulsion."}, "checks_against_measurements": ["This model missed our pass mark against published processes (70% of each outcome right, and temperatures within 50 K, better than guessing their median and 75% in order). So did an earlier version, whose cases guided its changes. It ran at its own doses, on flat faces, and is fitted to no case, but wasn't built blind to any. Growth counted, self-limited or not, at any temperature that the paper tried, unless one foreign solid stayed favoured. The figures are rev-vdW-DF2's. Its new cases are too few for a pass. Of 6 processes that grew the metal, it grew it in 3, but all of those are just old cases with one more dose. In 6 that grew an oxide or a nitride, it grew no metal, but nothing else either. For 7 precursors, its temperatures of decomposition were a mean 219 K from the published ones (42% of the absolute temperature; +162 K with its sign), or 120 K (23%; +40 K) if their carbon can become graphite, against 85 K for guessing their median. Many of the published ones are only upper bounds, and one is disputed. On the old cases, which are no test of the changes, it grew the metal in 19 of the 24 that did (RPBE in 4, and rev-vdW-DF2 in 2 if every adsorbate crowds every other), and wrongly in 3 of the 11 that didn't. It was off by 78 K (16%; +58 K) in 18 lowest reported temperatures of growth, against 47 K for guessing, and by 267 K (50%; +255 K) in 8 of decomposition, or 126 K (24%; +37 K) with graphite, against 86 K. Temperatures outside 50 to 650 °C count as those ends, and without graphite 9 of the 15 precursors didn't decompose below 650 °C. Most of the processes that grew the metal burn the ligands of Ru, Rh or Ir, and none confirms the model's growth from a chloride, or of a silicide or an aluminide.", "Against the tabulated enthalpies of 26 whole reactions of 12 precursors (halides, carbonyls and RuO₄), for each molecule of precursor, the mean absolute error was 1.57 eV (47% of the mean size) in rev-vdW-DF2, 1.59 (47%) in r²SCAN+rVV10, 1.94 (57%) in optB88-vdW and 1.76 (52%) in RPBE. Every one was too far uphill in every method, so the methods' spread doesn't show this error. VASP repeated three of them in all but RPBE, and was a further 0.05 to 0.36 eV uphill (2% to 13% of the error). In rev-vdW-DF2, 93 differences between them of over 0.3 eV (5.1 on average) were 15% off, and 95% had the right sign. So rev-vdW-DF2 missed our pass mark (0.5 eV and 15%). For 3 that burn two precursors' ligands, the mean absolute error was 5.53 eV (8.9% of the mean size) in rev-vdW-DF2, 4.46 (7.1%) in r²SCAN+rVV10, 5.67 (9.1%) in optB88-vdW and 4.88 (7.8%) in RPBE. So rev-vdW-DF2 missed our pass mark (the same).", "Against 15 barriers of small molecules on Ru, Rh, Ir and NiAl, derived from measurements (three are those of functionals that match molecular beams, one of them RPBE), the mean absolute error was 0.41 eV (46% of the mean size) in rev-vdW-DF2, 0.50 (55%) in r²SCAN+rVV10, 0.35 (39%) in optB88-vdW and 0.16 (18%) in RPBE. On average rev-vdW-DF2 put the 7 from the gas 0.56 eV (77%) too low, the 5 splittings on the surface 0.29 eV (31%) too low and the 3 recombinations 0.28 eV (22%) too high. In rev-vdW-DF2, 29 differences between them of over 0.2 eV (0.87 on average) were 58% off, and 86% had the right sign. So rev-vdW-DF2 missed our pass mark (0.2 eV and 25%, with differences under 50% off and 85% right in sign). RPBE met it. Trends between faces are barely tested. No measured case had a halogen, a precursor or a large ligand, or was on Mo or a silicide.", "Against 9 binding energies of H, O and small molecules on Ru, Rh and Ir, derived from measurements, the mean absolute error was 0.33 eV (29% of the mean size) in rev-vdW-DF2, 0.49 (43%) in r²SCAN+rVV10, 0.33 (29%) in optB88-vdW and 0.29 (25%) in RPBE. In rev-vdW-DF2, all of them were too strong. RPBE's error is mostly that of NH₃ and two alkanes, which it binds too weakly or not at all. In rev-vdW-DF2, 7 differences between them of over 0.2 eV (0.61 on average) were 25% off, and 100% had the right sign. So rev-vdW-DF2 missed our pass mark (0.2 eV and 25%, with differences under 50% off and 85% right in sign). Trends between faces are barely tested. No measured case had a halogen, a precursor or a large ligand, or was on Mo or a compound."], "this_network": {"fragments": 84, "steps": {"with a saddle": 97, "with no saddle on their lowest proposed path": 2, "with an estimated top": 4}, "layers": 8}, "how_steps_are_given": "Each functional's list is the reaction energy and the barrier (electronic, in eV), and log10 of the rate constant per second at 200, 300 and 400 °C. All are for the bare face, and count from reactants that lie apart, so crowding changes them. A rate is the constant times each reactant's coverage, and a landing's is for one site at its dose's pressure. The bonds and the prefactor are rev-vdW-DF2's, and the prefactor goes with the electronic barrier at 300 °C. The lists of fastest steps rank only scissions, chosen transfers and desorption, and not additions or most other reverse steps, which may be faster.", "cycle": {"simulation": "rev-vdW-DF2's at 400 °C", "outcome": "no growth of Ir, with solid C favoured", "route": "A closed route for one unit of film, which doesn't run at any useful rate. It's pieced together from the commonest steps in any of that simulation's cycles, with a preference for taking up a co-reactant and for ordinary by-products.", "net": {"reaction": "Ir(EtCp)(cod)(g) + 2 chd(g) → Ir(s) + cyclo[C(CHCH3)CHCHCHCH](g) + 10/3 C6H6(g) + 9/2 H2(g)", "electronic energy, and free energy at 200, 300 and 400 °C with each gas at 1 bar, in eV": {"rev-vdW-DF2": [0.99, -3.84, -4.64, -5.45], "r²SCAN+rVV10": [1.5, -3.33, -4.12, -4.93], "optB88-vdW": [0.76, -4.07, -4.86, -5.67], "RPBE": [0.16, -4.67, -5.47, -6.28]}, "agreement": "The functionals agree on the sign at 300 °C, where they differ by up to 1.35 eV, or 28% of its mean size.", "by_other_methods": {"about": "Enthalpy at 298 K, partly from measurement. The gases and the solid's free atoms are in each method, in Gaussians, with rev-vdW-DF2's vibrations. The atoms condense by their elements' measured enthalpies of sublimation (CRC Handbook, 2000), and a compound forms from its elements in rev-vdW-DF2. It has no spin–orbit coupling, whose lowering of a heavy atom would put deposition further downhill. No rate or simulation uses it. Against the tabulated enthalpies of 12 reductions of gaseous halides and oxides by H₂, the mean absolute error was 0.46 eV (20% of the mean size) in ωB97M-V, 0.55 (23%) in ωB97M(2) and 0.35 (15%) in CCSD(T). So ωB97M-V missed our pass mark (0.5 eV and 15%). On the 26 reactions by which the slabs' methods were checked, the mean absolute error was 0.72 eV (21% of the mean size) in ωB97M-V, 0.85 (25%) in ωB97M(2) and 0.32 (9.4%) in CCSD(T). On the 3 that burn ligands, the mean absolute error was 1.68 eV (2.7% of the mean size) in ωB97M-V, 1.68 (2.7%) in ωB97M(2) and 0.32 (2.1%) in CCSD(T) (on the 1 that gave a value). No scored case had Rh or Ir.", "enthalpy_at_25_°C_eV": {"CCSD(T)": 1.28, "ωB97M-V": 1.05, "ωB97M(2)": 1.88}}}, "doses": [{"dose": "Ir(EtCp)(cod)", "sum": "Ir(EtCp)(cod)(g) → Ir(s) + cyclo[C(CHCH3)CHCHCHCH](g) + 2 CCHCHC* + 9/2 H2(g)", "steps": [{"step": "Ir(EtCp)(cod)(g) → Ir(EtCp)(cod)*", "rev-vdW-DF2": [-1.34, 0.0, 3.6, 3.6, 3.5], "r²SCAN+rVV10": [-1.66, 0.0, 3.6, 3.6, 3.5], "optB88-vdW": [-1.46, 0.0, 3.6, 3.6, 3.5], "RPBE": [0.24, 0.24, -4.7, -4.1, -3.6]}, {"step": "Ir(EtCp)(cod)* → Ir(cyclo[CCH2CH2CHCHCH2CH2CH])(EtCp)* + H*", "rev-vdW-DF2": [-2.6, 0.51, 9.6, 10.2, 10.7], "r²SCAN+rVV10": [-3.0, 0.4, 10.8, 11.1, 11.4], "optB88-vdW": [-2.39, 0.58, 8.9, 9.6, 10.2], "RPBE": [-0.9, 1.08, 3.6, 5.2, 6.4], "bonds_at_the_saddle": "C–H 1.68 Å", "log10_prefactor": 14.7}, {"step": "Ir(cyclo[CCH2CH2CHCHCH2CH2CH])(EtCp)* → Ir(EtCp)* + cyclo[CCH2CH2CHCHCH2CH2CH]*", "note": "Its lowest proposed path had no saddle. Any further barrier is the height of a pose on that path over the lowest one.", "rev-vdW-DF2": [0.03, 1.37, 0.2, 2.8, 4.6], "r²SCAN+rVV10": [0.0, 1.45, -0.6, 2.0, 4.0], "optB88-vdW": [0.03, 1.33, 0.7, 3.1, 4.9], "RPBE": [-0.43, 1.27, 1.3, 3.6, 5.3], "log10_prefactor": 14.8}, {"step": "cyclo[CCH2CH2CHCHCH2CH2CH]* → cyclo[CCH2CH2CHCCH2CH2CH]* + H*", "rev-vdW-DF2": [-0.47, 0.14, 12.6, 12.7, 12.7], "r²SCAN+rVV10": [-0.57, 0.07, 13.0, 13.1, 13.1], "optB88-vdW": [-0.37, 0.25, 11.4, 11.7, 11.8], "RPBE": [-0.28, 0.3, 10.9, 11.2, 11.5], "bonds_at_the_saddle": "C–H 1.40 Å", "log10_prefactor": 13.9}, {"step": "cyclo[CCH2CH2CHCCH2CH2CH]* → cyclo[CCH2CH2CHCCHCH2CH]* + H*", "rev-vdW-DF2": [-0.38, 0.32, 10.5, 11.0, 11.3], "r²SCAN+rVV10": [-0.43, 0.3, 10.7, 11.1, 11.4], "optB88-vdW": [-0.33, 0.41, 9.6, 10.2, 10.7], "RPBE": [-0.3, 0.4, 9.7, 10.3, 10.7], "bonds_at_the_saddle": "C–H 1.51 Å", "log10_prefactor": 13.8}, {"step": "cyclo[CCH2CH2CHCCHCH2CH]* → cyclo[CCCH2CH2CCHCH2CH]* + H*", "rev-vdW-DF2": [-0.29, 0.32, 10.6, 11.1, 11.4], "r²SCAN+rVV10": [-0.42, 0.21, 11.7, 12.0, 12.2], "optB88-vdW": [-0.24, 0.41, 9.7, 10.3, 10.8], "RPBE": [-0.27, 0.36, 10.2, 10.8, 11.2], "bonds_at_the_saddle": "C–H 1.46 Å", "log10_prefactor": 13.9}, {"step": "Ir(EtCp)* → Ir(cyclo[C(CHCH3)CHCHCHCH])* + H*", "rev-vdW-DF2": [0.16, 0.78, 5.8, 7.0, 7.9], "r²SCAN+rVV10": [0.04, 0.83, 5.3, 6.6, 7.5], "optB88-vdW": [0.23, 0.81, 5.5, 6.8, 7.7], "RPBE": [0.61, 0.95, 4.0, 5.5, 6.6], "bonds_at_the_saddle": "C–H 1.87 Å", "log10_prefactor": 13.9}, {"step": "cyclo[CCCH2CH2CCHCH2CH]* → cyclo[CCCH2CH2CCCH2CH]* + H*", "rev-vdW-DF2": [-0.07, 0.69, 6.9, 8.0, 8.8], "r²SCAN+rVV10": [-0.18, 0.62, 7.6, 8.6, 9.3], "optB88-vdW": [-0.02, 0.77, 6.0, 7.3, 8.2], "RPBE": [-0.04, 0.74, 6.3, 7.5, 8.4], "bonds_at_the_saddle": "C–H 1.39 Å", "log10_prefactor": 14.0}, {"step": "Ir(cyclo[C(CHCH3)CHCHCHCH])* → Ir* + cyclo[C(CHCH3)CHCHCHCH]*", "rev-vdW-DF2": [-0.03, 0.7, 2.7, 4.2], "r²SCAN+rVV10": [-0.05, 1.29, -0.6, 1.7, 3.3], "optB88-vdW": [0.04, 0.7, 2.7, 4.2], "RPBE": [0.49, 1.71, -5.0, -2.0, 0.2], "bonds_at_the_saddle": "Ir–C 2.68 Å", "log10_prefactor": 13.0}, {"step": "cyclo[CCCH2CH2CCCH2CH]* → CCH2CH2CCCH2CHC*", "rev-vdW-DF2": [-0.8, 1.03, 2.8, 4.6, 5.9], "r²SCAN+rVV10": [-0.93, 1.01, 2.9, 4.7, 6.0], "optB88-vdW": [-0.78, 1.07, 2.3, 4.3, 5.6], "RPBE": [-0.93, 1.03, 2.8, 4.6, 5.9], "bonds_at_the_saddle": "C–C 1.93 Å", "log10_prefactor": 13.6}, {"step": "CCH2CH2CCCH2CHC* → CCH2CH2CCCHCHC* + H*", "rev-vdW-DF2": [0.07, 1.09, 3.6, 5.4, 6.6], "r²SCAN+rVV10": [0.11, 1.2, 2.4, 4.3, 5.7], "optB88-vdW": [0.02, 1.11, 3.4, 5.1, 6.4], "RPBE": [0.02, 1.12, 3.2, 5.0, 6.3], "bonds_at_the_saddle": "C–H 1.46 Å", "log10_prefactor": 14.9}, {"step": "CCH2CH2CCCHCHC* → CCH2CH2C* + CCHCHC*", "rev-vdW-DF2": [-0.35, 1.54, -2.4, 0.3, 2.3], "r²SCAN+rVV10": [-0.51, 1.61, -3.2, -0.3, 1.7], "optB88-vdW": [-0.17, 1.6, -3.1, -0.3, 1.8], "RPBE": [-0.23, 1.59, -3.0, -0.1, 1.9], "bonds_at_the_saddle": "C–C 1.94 Å", "log10_prefactor": 13.9}, {"step": "cyclo[C(CHCH3)CHCHCHCH]* → cyclo[C(CHCH3)CHCHCHCH](g)", "rev-vdW-DF2": [3.68, 3.68, -19.0, -12.3, -7.5], "r²SCAN+rVV10": [4.26, 4.26, -25.1, -17.3, -11.8], "optB88-vdW": [3.48, 3.48, -16.8, -10.5, -6.0], "RPBE": [1.67, 1.67, 2.4, 5.4, 7.5], "log10_prefactor": 20.1}, {"step": "CCH2CH2C* → CCH2CHC* + H*", "rev-vdW-DF2": [0.28, 0.99, 3.7, 5.4, 6.5], "r²SCAN+rVV10": [0.16, 0.93, 4.4, 5.9, 6.9], "optB88-vdW": [0.35, 1.08, 2.8, 4.6, 5.9], "RPBE": [0.43, 1.15, 2.1, 4.0, 5.3], "bonds_at_the_saddle": "C–H 1.63 Å", "log10_prefactor": 14.1}, {"step": "CCH2CHC* → CCHCHC* + H*", "rev-vdW-DF2": [-0.14, 0.8, 5.8, 7.1, 8.0], "r²SCAN+rVV10": [-0.23, 0.75, 6.4, 7.6, 8.4], "optB88-vdW": [-0.08, 0.9, 4.8, 6.2, 7.3], "RPBE": [-0.02, 0.93, 4.5, 6.0, 7.0], "bonds_at_the_saddle": "C–H 1.47 Å", "log10_prefactor": 14.1}, {"step": "2 H* → H2*", "times": "9/2", "rev-vdW-DF2": [0.96, 1.01, 4.0, 6.0, 7.3], "r²SCAN+rVV10": [1.18, 1.19, 2.2, 4.4, 6.0], "optB88-vdW": [0.88, 0.95, 4.7, 6.5, 7.8], "RPBE": [0.77, 0.93, 4.9, 6.7, 7.9], "bonds_at_the_saddle": "H–H 0.76 Å", "log10_prefactor": 14.9}, {"step": "H2* → H2(g)", "times": "9/2", "rev-vdW-DF2": [0.05, 0.05, 11.1, 11.0, 11.0], "r²SCAN+rVV10": [0.06, 0.06, 11.0, 10.9, 10.9], "optB88-vdW": [0.06, 0.06, 11.0, 10.9, 10.9], "RPBE": [-0.02, 0.0, 11.8, 11.6, 11.5], "log10_prefactor": 11.4}, {"step": "Ir* → Ir(s)", "reaction_energy_eV": {"rev-vdW-DF2": -1.83, "r²SCAN+rVV10": -1.93, "optB88-vdW": -1.73, "RPBE": -1.72}}]}, {"dose": "chd", "sum": "2 chd(g) + 2 CCHCHC* → 10/3 C6H6(g)", "steps": [{"step": "chd(g) → chd*", "times": "2", "rev-vdW-DF2": [-2.53, 0.0, 5.0, 4.9, 4.9], "r²SCAN+rVV10": [-2.96, 0.0, 5.0, 4.9, 4.9], "optB88-vdW": [-2.38, 0.0, 5.0, 4.9, 4.9], "RPBE": [-0.81, 0.0, 5.0, 4.9, 4.9]}, {"step": "chd* → cyclo[CH2CHCHCHCHCH]* + H*", "times": "2", "rev-vdW-DF2": [-0.48, 0.44, 9.2, 9.8, 10.3], "r²SCAN+rVV10": [-0.6, 0.4, 9.6, 10.2, 10.6], "optB88-vdW": [-0.42, 0.53, 8.2, 9.0, 9.6], "RPBE": [-0.35, 0.56, 7.9, 8.8, 9.4], "bonds_at_the_saddle": "C–H 1.48 Å", "log10_prefactor": 13.7}, {"step": "cyclo[CH2CHCHCHCHCH]* → C6H6* + H*", "times": "2", "rev-vdW-DF2": [-0.47, 0.44, 9.3, 9.9, 10.4], "r²SCAN+rVV10": [-0.54, 0.41, 9.6, 10.2, 10.6], "optB88-vdW": [-0.41, 0.54, 8.2, 9.0, 9.6], "RPBE": [-0.35, 0.55, 8.1, 9.0, 9.6], "bonds_at_the_saddle": "C–H 1.50 Å", "log10_prefactor": 13.8}, {"step": "CCHCHC* → CHCHC* + C*", "times": "2/3", "rev-vdW-DF2": [0.53, 1.65, -3.9, -0.9, 1.2], "r²SCAN+rVV10": [0.42, 1.69, -4.3, -1.3, 0.9], "optB88-vdW": [0.54, 1.65, -4.0, -0.9, 1.2], "RPBE": [0.57, 1.69, -4.3, -1.2, 0.9], "bonds_at_the_saddle": "C–C 2.13 Å", "log10_prefactor": 13.6}, {"step": "CHCHC* → CHC* + CH*", "times": "2/3", "rev-vdW-DF2": [0.0, 1.27, 0.6, 2.9, 4.5], "r²SCAN+rVV10": [-0.08, 1.32, 0.2, 2.5, 4.1], "optB88-vdW": [0.05, 1.3, 0.4, 2.7, 4.3], "RPBE": [0.01, 1.29, 0.5, 2.8, 4.4], "bonds_at_the_saddle": "C–C 2.00 Å", "log10_prefactor": 14.1}, {"step": "CHC* → CH* + C*", "times": "2/3", "rev-vdW-DF2": [-0.72, 0.72, 5.1, 6.4, 7.3], "r²SCAN+rVV10": [-0.79, 0.73, 5.1, 6.4, 7.3], "optB88-vdW": [-0.68, 0.74, 5.0, 6.3, 7.2], "RPBE": [-0.65, 0.76, 4.8, 6.1, 7.1], "bonds_at_the_saddle": "C–C 2.29 Å", "log10_prefactor": 12.8}, {"step": "CH* → C* + H*", "times": "4/3", "rev-vdW-DF2": [0.47, 1.1, 2.6, 4.5, 5.8], "r²SCAN+rVV10": [0.37, 1.05, 3.2, 4.9, 6.2], "optB88-vdW": [0.5, 1.9, 3.9, 5.3], "RPBE": [0.54, 1.9, 3.9, 5.3], "bonds_at_the_saddle": "C–H 1.53 Å", "log10_prefactor": 14.2}, {"step": "CCHCHC* + H* → CHCHCHC*", "times": "4/3", "rev-vdW-DF2": [0.28, 0.6, 6.7, 7.8, 8.5], "r²SCAN+rVV10": [0.36, 0.63, 6.4, 7.5, 8.3], "optB88-vdW": [0.21, 0.64, 6.3, 7.4, 8.2], "RPBE": [0.22, 0.61, 6.5, 7.7, 8.4], "bonds_at_the_saddle": "C–H 1.46 Å", "log10_prefactor": 13.0}, {"step": "CHCHCHC* + C* → CCHCHCHC*", "times": "4/3", "rev-vdW-DF2": [-0.59, 1.07, 1.6, 3.6, 5.1], "r²SCAN+rVV10": [-0.45, 1.19, 0.3, 2.5, 4.1], "optB88-vdW": [-0.71, 0.96, 2.7, 4.6, 5.9], "RPBE": [-0.73, 0.98, 2.5, 4.4, 5.7], "bonds_at_the_saddle": "C–C 2.58 Å", "log10_prefactor": 13.0}, {"step": "CCHCHCHC* + C* → CCHCHCHCC*", "times": "4/3", "rev-vdW-DF2": [0.56, 1.46, -2.6, 0.1, 2.0], "r²SCAN+rVV10": [0.75, 1.67, -4.9, -1.8, 0.4], "optB88-vdW": [0.4, 1.4, -1.9, 0.6, 2.5], "RPBE": [0.23, 1.27, -0.5, 1.8, 3.5], "bonds_at_the_saddle": "C–C 1.92 Å", "log10_prefactor": 12.9}, {"step": "CCHCHCHCC* + H* → CCHCHCHCHC*", "times": "4/3", "rev-vdW-DF2": [-0.47, 1.11, 1.5, 3.5, 4.9], "r²SCAN+rVV10": [-0.55, 1.19, 0.6, 2.8, 4.3], "optB88-vdW": [-0.34, 1.16, 0.9, 3.0, 4.5], "RPBE": [-0.12, 1.16, 0.9, 3.0, 4.5], "bonds_at_the_saddle": "C–H 1.41 Å", "log10_prefactor": 13.2}, {"step": "CCHCHCHCHC* → cyclo[CCCHCHCHCH]*", "times": "4/3", "rev-vdW-DF2": [0.6, 1.6, -2.3, 0.7, 2.8], "r²SCAN+rVV10": [0.85, 1.89, -5.4, -1.9, 0.7], "optB88-vdW": [0.36, 1.44, -0.6, 2.1, 4.1], "RPBE": [0.09, 1.12, 2.7, 4.9, 6.4], "bonds_at_the_saddle": "C–C 1.85 Å", "log10_prefactor": 14.8}, {"step": "cyclo[CCCHCHCHCH]* + H* → cyclo[CCHCHCHCHCH]*", "times": "4/3", "rev-vdW-DF2": [-0.26, 0.75, 4.1, 5.6, 6.6], "r²SCAN+rVV10": [-0.37, 0.8, 3.6, 5.1, 6.2], "optB88-vdW": [-0.09, 0.75, 4.1, 5.6, 6.6], "RPBE": [0.25, 0.76, 4.0, 5.5, 6.5], "bonds_at_the_saddle": "C–H 1.23 Å", "log10_prefactor": 12.2}, {"step": "cyclo[CCHCHCHCHCH]* + H* → C6H6*", "times": "4/3", "rev-vdW-DF2": [-0.56, 0.64, 6.4, 7.6, 8.4], "r²SCAN+rVV10": [-0.47, 0.69, 5.9, 7.1, 8.0], "optB88-vdW": [-0.62, 0.67, 6.1, 7.3, 8.2], "RPBE": [-0.6, 0.66, 6.2, 7.4, 8.2], "bonds_at_the_saddle": "C–H 1.58 Å", "log10_prefactor": 13.2}, {"step": "C6H6* → C6H6(g)", "times": "10/3", "rev-vdW-DF2": [2.29, 2.29, -6.0, -1.8, 1.1], "r²SCAN+rVV10": [2.73, 2.73, -10.8, -5.8, -2.3], "optB88-vdW": [2.04, 2.04, -3.4, 0.3, 2.9], "RPBE": [0.5, 0.5, 13.0, 13.1, 13.1], "log10_prefactor": 18.3}]}]}, "competing_reactions": {"fastest_steps_of_each_reactant_and_ligand": {"Ir(EtCp)(cod)*": [{"step": "Ir(EtCp)(cod)* → Ir(cyclo[CCH2CH2CHCHCH2CH2CH])(EtCp)* + H*", "values": "as above"}, {"step": "Ir(EtCp)(cod)* → Ir(cyclo[C(CHCH3)CHCHCHCH])(cod)* + H*", "rev-vdW-DF2": [-2.92, 0.54, 8.8, 9.5, 9.9], "r²SCAN+rVV10": [-3.35, 0.43, 10.0, 10.4, 10.8], "optB88-vdW": [-2.7, 0.67, 7.4, 8.3, 9.0], "RPBE": [-1.21, 1.11, 2.7, 4.4, 5.7], "bonds_at_the_saddle": "C–H 1.53 Å", "log10_prefactor": 14.2}, {"step": "Ir(EtCp)(cod)* → Ir(EtCp)(cod)(g)", "rev-vdW-DF2": [1.34, 1.34, 4.5, 6.8, 8.4], "r²SCAN+rVV10": [1.66, 1.66, 1.1, 4.0, 6.0], "optB88-vdW": [1.46, 1.46, 3.2, 5.7, 7.5], "RPBE": [-0.24, 0.0, 13.0, 13.1, 13.1], "log10_prefactor": 18.6}], "chd*": [{"step": "chd* → cyclo[CH2CHCHCHCHCH]* + H*", "values": "as above"}, {"step": "chd* → chd(g)", "rev-vdW-DF2": [2.53, 2.53, -7.9, -3.2, 0.0], "r²SCAN+rVV10": [2.96, 2.96, -12.5, -7.0, -3.3], "optB88-vdW": [2.38, 2.38, -6.3, -1.9, 1.1], "RPBE": [0.81, 0.81, 10.5, 11.9, 12.9], "log10_prefactor": 19.0}], "(EtCp)*": [{"step": "(EtCp)* → cyclo[C(CHCH3)CHCHCHCH]* + H*", "rev-vdW-DF2": [-0.56, 0.42, 9.7, 10.3, 10.8], "r²SCAN+rVV10": [-0.69, 0.35, 10.5, 10.9, 11.3], "optB88-vdW": [-0.5, 0.51, 8.7, 9.5, 10.0], "RPBE": [-0.36, 0.56, 8.2, 9.0, 9.7], "bonds_at_the_saddle": "C–H 1.39 Å", "log10_prefactor": 14.0}], "cod*": [{"step": "cod* → cyclo[CCH2CH2CHCHCH2CH2CH]* + H*", "rev-vdW-DF2": [-0.43, 0.13, 12.6, 12.6, 12.6], "r²SCAN+rVV10": [-0.46, 0.09, 13.0, 12.9, 12.9], "optB88-vdW": [-0.35, 0.25, 11.3, 11.5, 11.7], "RPBE": [-0.35, 0.22, 11.5, 11.8, 11.9], "bonds_at_the_saddle": "C–H 1.46 Å", "log10_prefactor": 13.7}, {"step": "cod* → cod(g)", "rev-vdW-DF2": [2.07, 2.07, -2.9, 0.9, 3.6], "r²SCAN+rVV10": [2.54, 2.54, -7.9, -3.2, 0.1], "optB88-vdW": [1.95, 1.95, -1.6, 2.0, 4.5], "RPBE": [-0.05, 0.0, 13.0, 13.1, 13.1], "log10_prefactor": 19.2}]}, "the_precursor_alone": {"about": "One dose and purge of the precursor on the clean face at 400 °C, in rev-vdW-DF2's simulation.", "gases_given_off_less_taken_up_per_nm2": {"H2(g)": 8.6, "Ir(EtCp)(cod)(g)": -1.3}, "left_on_each_nm2": {"CCHCHC*": 2.1, "CCHCHCCHC*": 1.3, "CCHCHC(C)CHC*": 0.38}, "one_of_its_routes": "Ir(EtCp)(cod)(g) → Ir(s) + CCHCHC(C)CHC* + 2 CCHCHC* + 7 H2(g)", "steps": [{"step": "Ir(EtCp)(cod)(g) → Ir(EtCp)(cod)*", "values": "as above"}, {"step": "Ir(EtCp)(cod)* → Ir(cyclo[CCH2CH2CHCHCH2CH2CH])(EtCp)* + H*", "values": "as above"}, {"step": "Ir(cyclo[CCH2CH2CHCHCH2CH2CH])(EtCp)* → Ir(EtCp)* + cyclo[CCH2CH2CHCHCH2CH2CH]*", "values": "as above"}, {"step": "cyclo[CCH2CH2CHCHCH2CH2CH]* → cyclo[CCH2CH2CHCCH2CH2CH]* + H*", "values": "as above"}, {"step": "cyclo[CCH2CH2CHCCH2CH2CH]* → cyclo[CCH2CH2CHCCHCH2CH]* + H*", "values": "as above"}, {"step": "cyclo[CCH2CH2CHCCHCH2CH]* → cyclo[CCCH2CH2CCHCH2CH]* + H*", "values": "as above"}, {"step": "Ir(EtCp)* → Ir(cyclo[C(CHCH3)CHCHCHCH])* + H*", "values": "as above"}, {"step": "cyclo[CCCH2CH2CCHCH2CH]* → cyclo[CCCH2CH2CCCH2CH]* + H*", "values": "as above"}, {"step": "Ir(cyclo[C(CHCH3)CHCHCHCH])* → Ir* + cyclo[C(CHCH3)CHCHCHCH]*", "values": "as above"}, {"step": "cyclo[CCCH2CH2CCCH2CH]* → CCH2CH2CCCH2CHC*", "values": "as above"}, {"step": "CCH2CH2CCCH2CHC* → CCH2CH2CCCHCHC* + H*", "values": "as above"}, {"step": "cyclo[C(CHCH3)CHCHCHCH]* → cyclo[C(CHCH2)CHCHCHCH]* + H*", "rev-vdW-DF2": [-0.11, 0.69, 6.5, 7.6, 8.4], "r²SCAN+rVV10": [-0.17, 0.67, 6.8, 7.9, 8.6], "optB88-vdW": [-0.03, 0.81, 5.4, 6.7, 7.6], "RPBE": [0.09, 0.87, 4.6, 6.1, 7.1], "bonds_at_the_saddle": "C–H 1.48 Å", "log10_prefactor": 13.7}, {"step": "cyclo[C(CHCH2)CHCHCHCH]* → cyclo[C(CHCH)CHCHCHCH]* + H*", "rev-vdW-DF2": [0.07, 0.71, 6.8, 8.0, 8.8], "r²SCAN+rVV10": [-0.05, 0.63, 7.7, 8.7, 9.4], "optB88-vdW": [0.15, 0.82, 5.6, 7.0, 7.9], "RPBE": [0.12, 0.77, 6.1, 7.4, 8.3], "bonds_at_the_saddle": "C–H 1.47 Å", "log10_prefactor": 14.2}, {"step": "CCH2CH2CCCHCHC* → CCH2CH2C* + CCHCHC*", "values": "as above"}, {"step": "cyclo[C(CHCH)CHCHCHCH]* → cyclo[C(CHC)CHCHCHCH]* + H*", "rev-vdW-DF2": [0.06, 0.56, 8.6, 9.4, 10.0], "r²SCAN+rVV10": [0.03, 0.53, 8.9, 9.7, 10.3], "optB88-vdW": [0.1, 0.62, 8.0, 8.9, 9.6], "RPBE": [0.09, 0.58, 8.3, 9.2, 9.8], "bonds_at_the_saddle": "C–H 1.54 Å", "log10_prefactor": 14.3}, {"step": "cyclo[C(CHC)CHCHCHCH]* → cyclo[C(CHC)CCHCHCH]* + H*", "rev-vdW-DF2": [0.53, 1.11, 2.8, 4.6, 5.9], "r²SCAN+rVV10": [0.48, 1.11, 2.7, 4.6, 5.9], "optB88-vdW": [0.61, 1.22, 1.5, 3.6, 5.0], "RPBE": [0.58, 1.19, 1.9, 3.9, 5.3], "bonds_at_the_saddle": "C–H 1.56 Å", "log10_prefactor": 14.3}, {"step": "cyclo[C(CHC)CCHCHCH]* → cyclo[C(CHC)CCCHCH]* + H*", "rev-vdW-DF2": [0.47, 1.09, 3.6, 5.5, 6.9], "r²SCAN+rVV10": [0.55, 1.16, 3.0, 5.0, 6.4], "optB88-vdW": [0.32, 1.01, 4.5, 6.3, 7.5], "RPBE": [0.08, 0.84, 6.3, 7.8, 8.8], "bonds_at_the_saddle": "C–H 1.49 Å", "log10_prefactor": 15.2}, {"step": "cyclo[C(CHC)CCCHCH]* → CCHCHC(C)CHC*", "note": "Its top is the highest of several saddles.", "rev-vdW-DF2": [-0.96, 0.18, 11.5, 11.8, 12.0], "r²SCAN+rVV10": [-1.16, 0.16, 11.7, 11.9, 12.1], "optB88-vdW": [-0.8, 0.26, 10.6, 11.0, 11.3], "RPBE": [-0.69, 0.26, 10.6, 11.0, 11.3], "bonds_at_the_saddle": "C–C 1.81 Å", "log10_prefactor": 13.3}, {"step": "CCH2CH2C* → CCH2CHC* + H*", "values": "as above"}, {"step": "CCH2CHC* → CCHCHC* + H*", "values": "as above"}, {"step": "2 H* → H2*", "times": "7", "values": "as above"}, {"step": "H2* → H2(g)", "times": "7", "values": "as above"}, {"step": "Ir* → Ir(s)", "values": "as above"}]}, "by_thermodynamics": {"about": "Each reactant's most favourable overall reaction by itself or with the film, whatever its rate, among the calculated solids and this network's gases, by rev-vdW-DF2's free energy at 300 °C.", "Ir(EtCp)(cod)": {"reaction": "Ir(EtCp)(cod)(g) → Ir(s) + 39/4 C(s) + 21/4 CH4(g)", "electronic energy, and free energy at 200, 300 and 400 °C with each gas at 1 bar, in eV": {"rev-vdW-DF2": [-5.79, -8.85, -9.42, -9.96], "r²SCAN+rVV10": [-5.97, -9.03, -9.59, -10.14], "optB88-vdW": [-5.98, -9.04, -9.61, -10.15], "RPBE": [-5.19, -8.25, -8.82, -9.37]}, "agreement": "The functionals agree on the sign at 300 °C, where they differ by up to 0.79 eV, or 8% of its mean size."}, "chd": {"reaction": "chd(g) → 4 C(s) + 2 CH4(g)", "electronic energy, and free energy at 200, 300 and 400 °C with each gas at 1 bar, in eV": {"rev-vdW-DF2": [-2.61, -3.19, -3.29, -3.38], "r²SCAN+rVV10": [-2.76, -3.33, -3.44, -3.53], "optB88-vdW": [-2.65, -3.22, -3.32, -3.42], "RPBE": [-2.14, -2.71, -2.81, -2.91]}, "agreement": "The functionals agree on the sign at 300 °C, where they differ by up to 0.63 eV, or 20% of its mean size."}}, "decomposition_in_the_gas": {"method": "Single points in Gaussian bases in our DFT code, on PBE0-D3(BJ) structures, for the single steps that a search with the learned potential OrbMol-v2 found likeliest. Saddles have transition-state theory's rates, and bonds that break without one a ceiling, from rejoining at every collision. The rates are for 10 Pa of the vapour in 100 Pa of N2, and are forward ones alone, so less is lost where the products rejoin. Surfaces, chains and routes of several steps aren't counted, and can be far faster. Against 5 measured rates of silanes' and aluminium alkyls' eliminations at high pressure, the rates were off by a mean factor of 18.1 in ωB97M-V, 19.8 in PBE0-D3(BJ) and 86.0 in r²SCAN-D4. As free-energy barriers, in ωB97M-V, 8 differences between them of over 0.2 eV (0.68 on average) were 29% off, and 100% had the right sign. So ωB97M-V missed our pass mark (tenfold, with differences under 50% off and 85% right in sign). No transition metal's rate was checked, nor the slowing at low pressure. These rates aren't in the simulation.", "Ir(EtCp)(cod)": {"fastest_at_400_°C": "Ir(EtCp)(cod) → Ir(cyclo[C(CH2)CHCHCHCH])(cod) + CH3", "doubts": ["A cyclic diene can pass its hydrogens to the metal and on to another ligand, or lose them as H2, in several steps, which the total lacks."], "log10 of a ceiling on the calculated channels' forward rate per second at 200, 300 and 400 °C": {"ωB97M-V": [-18.6, -12.0, -7.3], "PBE0-D3(BJ)": [-16.9, -10.6, -6.1], "r²SCAN-D4": [-13.4, -7.7, -3.7], "ωB97M(2)": [-18.9, -12.2, -7.5]}}, "chd": {"fastest_at_400_°C": "chd → cyclo[CH2CHCHCHCHCH] + H", "doubts": ["A molecule with a ring or a multiple bond often falls apart fastest by a shift of hydrogen, a retro-ene step or its ring's opening, which the total lacks."], "log10 of a ceiling on the calculated channels' forward rate per second at 200, 300 and 400 °C": {"ωB97M-V": [-17.9, -11.9, -7.6], "PBE0-D3(BJ)": [-15.8, -10.2, -6.2], "r²SCAN-D4": [-14.8, -9.3, -5.4], "ωB97M(2)": [-18.4, -12.3, -7.9], "CCSD(T)": [-18.5, -12.3, -8.0]}}}}, "simulated_growth": {"about": "Simulated every 25 °C. Growth is the metal's atoms a nm² in the last cycle, and counts from 0.15. It's unlimited, as in chemical vapour deposition, if it's over 30 or if a dose of the precursor by itself still deposits over a quarter as much after 200 to 1,900 s of it, on the shared steps, which lack any traps or routes that this cycle's add. That deposit may then still be changing, by tenfold or more. What one reactant deposits otherwise is named at about that share, and etching is a net loss of the metal. Such rates assume an endless supply of gas. Self-limited growth needn't be saturated, since the cycle may clear the residues that stop a reactant by itself. A window is where growth is self-limited, the metal's share of the deposit is within 9 at.% of the film's, the precursor doesn't go on depositing with its residues, and no foreign solid is named. One is named only if it's favoured at the end of every dose (in unlimited growth, of the precursor's), among the elements and the incomplete set of compounds, nearly all binary, that were calculated. The face also has to hold over one atom a nm² of each of its foreign elements, even if only in whole ligands, so a solid may be favoured within a window too. Of several, the one that gains most for each of its atoms is named, though another may be more stable. All four functionals put every checked deposition from a halide, a carbonyl or RuO4 too far uphill, by about half of its enthalpy's mean size, so a lack of growth, or etching, may be false even where they agree.", "doubt": "The precursor's carbon has no sink in the model's main runs, so any that stays shuts the face, and limits the growth by assumption. A lack of deposition by the precursor alone, or a window's upper end, is therefore no sign that it's stable. In the other limit, if its carbon can also become graphite with no barrier, which may be too easy, the precursor alone first goes on depositing at 350 °C in rev-vdW-DF2. Only bare C atoms and chains become graphite, so any other fragments can jam the face, and delay that by over 100 K.", "rev-vdW-DF2": {"outcomes": {"50 to 75 °C": "no growth of Ir", "100 to 150 °C": "no growth of Ir, with solid C favoured", "175 to 200 °C": "no growth of Ir", "225 to 650 °C": "no growth of Ir, with solid C favoured"}, "°C": [100, 150, 200, 250, 300, 350, 400], "Ir in a cycle": [0, 0, 0, 0, 0, 0, 0], "Ir from the precursor alone, with no sink for its carbon": [0, 0, 0, 0, 0, 0, 0], "Ir from the precursor alone, if its residues can form solids, and its carbon graphite, with no barrier": [0, 0, 0, 0, 0, 0.86, 2.1], "C left in broken ligands by its first dose": [12, 14, 20, 20, 20, 20, 19], "at_400_°C_where_the_cycles_give_no_growth": {"left_on_each_nm2": {"CCHCHCCHC*": 2.0, "CCHCHC*": 1.8, "CCHCHCHC*": 0.08, "CCHCHCHCC*": 0.072}, "most_limiting_step": "The face is still slowly filling with C, of which the doses remove less than they bring."}}, "r²SCAN+rVV10": {"outcomes": {"50 to 100 °C": "no growth of Ir", "125 to 200 °C": "no growth of Ir, with solid C favoured", "225 °C": "no growth of Ir", "250 to 650 °C": "no growth of Ir, with solid C favoured"}, "°C": [100, 150, 200, 250, 300, 350, 400], "Ir in a cycle": [0, 0, 0, 0, 0, 0, 0], "Ir from the precursor alone, with no sink for its carbon": [0, 0.015, 0, 0, 0, 0, 0], "Ir from the precursor alone, if its residues can form solids, and its carbon graphite, with no barrier": [0, 0.015, 0, 0, 0, 0, 0], "C left in broken ligands by its first dose": [12, 12, 19, 21, 21, 21, 20], "at_400_°C_where_the_cycles_give_no_growth": {"left_on_each_nm2": {"CCHCHCCHC*": 2.0, "CCHCHC*": 1.9, "CCH2CH2CCCHCHC*": 0.091}}}, "optB88-vdW": {"outcomes": {"50 to 75 °C": "no growth of Ir", "100 to 650 °C": "no growth of Ir, with solid C favoured"}, "°C": [100, 150, 200, 250, 300, 350, 400], "Ir in a cycle": [0, 0, 0.0053, 0, 0, 0, 0], "Ir from the precursor alone, with no sink for its carbon": [0, 0, 0, 0, 0, 0, 0], "Ir from the precursor alone, if its residues can form solids, and its carbon graphite, with no barrier": [0, 0, 0, 0, 0, 1.4, 1.9], "C left in broken ligands by its first dose": [11, 15, 21, 21, 21, 21, 20], "at_400_°C_where_the_cycles_give_no_growth": {"left_on_each_nm2": {"CCHCHCCHC*": 2.0, "CCHCHC*": 1.7, "CCH2CH2CCCHCHC*": 0.13}}}, "RPBE": {"outcomes": {"50 to 625 °C": "no growth of Ir", "650 °C": "no growth of Ir, with solid C favoured"}, "°C": [100, 150, 200, 250, 300, 350, 400], "Ir in a cycle": [0, 0, 0, 0, 0, 0, 0], "Ir from the precursor alone, with no sink for its carbon": [0, 0, 0, 0, 0, 0, 0], "Ir from the precursor alone, if its residues can form solids, and its carbon graphite, with no barrier": [0, 0, 0, 0, 0, 0, 0], "C left in broken ligands by its first dose": [0, 0, 0, 0, 0, 0, 0], "at_400_°C_where_the_cycles_give_no_growth": {"left_on_each_nm2": {}}}, "rev-vdW-DF2, if every adsorbate crowds every other": {"50 to 100 °C": "no growth of Ir", "125 to 200 °C": "no growth of Ir, with solid C favoured", "225 to 275 °C": "no growth of Ir", "300 to 650 °C": "no growth of Ir, with solid C favoured"}}, "one_simulated_cycle": {"about": "Cycle 100 of rev-vdW-DF2's simulation at 400 °C, on each nm². Only the largest amounts are given.", "doses": [{"dose": "Ir(EtCp)(cod)", "gases_given_off_less_taken_up": {}, "left_after_its_purge": {"CCHCHCCHC*": 2.0, "CCHCHC*": 1.8, "CCHCHCHCC*": 0.081, "CCHCHCHC*": 0.07}}, {"dose": "chd", "gases_given_off_less_taken_up": {"chd(g)": -12, "C6H6(g)": 12, "H2(g)": 12}, "left_after_its_purge": {"CCHCHCCHC*": 2.0, "CCHCHC*": 1.8, "CCHCHCHC*": 0.08, "CCHCHCHCC*": 0.072}}]}, "simulated_window_up_to_400_°C": {"rev-vdW-DF2": "none", "r²SCAN+rVV10": "none", "optB88-vdW": "none", "RPBE": "none", "agreement": "No functional has one.", "rev-vdW-DF2, if every adsorbate crowds every other": "none"}}